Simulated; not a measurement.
{"formula": "Na5TlS4", "space_group": "P2_1/m", "property": "relaxed structure and formation energy", "method": {"name": "r²SCAN", "program": "dft", "known_error": "On compounds other than oxides and halides in our tests, it missed measured formation enthalpies by 0.06 eV per atom and volumes by 1.6% on average. Its competing phases and elements may have used any of our builds. Put on one zero, their energies agreed within 0.13 meV per atom in nine of ten, but about one magnetic run in fifty ended in another state."}, "notes": ["A learned potential took the relaxation's first steps, and DFT finished it. No distortion of lower symmetry was looked for, except any that an order of spins or orbitals brings, so the crystal may be unstable against one.", "The values with spin–orbit coupling rest on a further run, with no atom moved. All the others leave it out.", "The hull is built from a list of measured and predicted phases of these elements, in the same method. Most of those were relaxed by a learned potential and then loosely by DFT, which in a few left the potential's cell as it was.", "Without spin–orbit coupling, which lowers free atoms of Tl, Pb, Bi and Po, the cohesive energy is too high.", "A label such as Na1 counts that element's sites, in the structure's order.", "The formation energy is relative to bcc Na, hcp Tl and orthorhombic S₈.", "Our list of phases has no other structure of this formula, so none was compared.", "The gap in r²SCAN is typically 20 to 30% too narrow, by our tests."], "values": {"formation_energy_eV_per_atom": -1.079, "energy_above_hull_meV_per_atom": 0, "cohesive_energy_eV_per_atom": 3.01, "band_gap_eV": 1.81, "gap_is_direct": true, "least_direct_gap_eV": 1.81, "density_g_per_cm3": 3.16, "volume_Å3_per_atom": 23.53, "magnetic_order": "none", "formation_energy_with_spin_orbit_eV_per_atom": -1.077, "band_gap_with_spin_orbit_eV": 1.82, "least_direct_gap_with_spin_orbit_eV": 1.82, "dimensions_of_bonding": 3, "is_polar": false, "nearest_neighbours_Å": {"Tl–S": 2.54, "Na–S": 2.71}, "neighbours": {"Na1": "6 S (2 at 2.91, 2 at 3.05 and 2 at 3.13 Å) [NaS₆ octahedron, angles 84 to 96°]", "Na2": "6 S (5 at 2.88 to 3.15 and 1 at 3.54 Å), 5 Na (2 at 3.43, 1 at 3.53 and 2 at 3.56 Å) and 1 Tl at 3.48 Å [NaS₆ octahedron, uneven bonds, angles 79 to 97°]", "Na3": "4 S (1 at 2.71, 2 at 2.76 and 1 at 2.94 Å) [NaS₄ tetrahedron, angles 97 to 116°]", "Na4": "4 S at 2.71 to 2.89 Å [NaS₄ tetrahedron, angles 97 to 119°]", "Tl": "4 S (1 at 2.54 and 3 at 2.57 Å) [TlS₄ tetrahedron]", "S1 and S3": "1 Tl at 2.57 Å and 6 Na at 2.71 to 3.15 Å", "S2": "1 Tl at 2.54 Å and 6 Na (5 at 2.71 to 2.94 and 1 at 3.54 Å)"}, "shortest_distances_of_other_pairs_Å": {"Na–Na": 3.32, "Na–Tl": 3.32}, "lowest_mixture_of_other_formulas": [{"formula": "Na3TlS3", "space_group": "C2/c", "share_of_atoms": 0.7, "formation_energy_eV_per_atom": -0.972, "structure_is_by_analogy": true}, {"formula": "Na2S", "space_group": "Fm-3m", "share_of_atoms": 0.3, "formation_energy_eV_per_atom": -1.274, "structure_is_from": "the Materials Project"}], "energy_above_that_mixture_meV_per_atom": -16}, "structure": {"cell": {"a": 6.789, "b": 8.854, "c": 7.83, "beta": 90.79}, "sites": [["Na", "2a", 0, 0, 0], ["Na", "2e", 0.0166, 0.25, 0.4751], ["Na", "2e", 0.3323, 0.25, 0.8368], ["Na", "4f", 0.3444, 0.5155, 0.3344], ["Tl", "2e", 0.6372, 0.25, 0.1726], ["S", "2e", 0.2593, 0.25, 0.1757], ["S", "2e", 0.7642, 0.25, 0.8684], ["S", "4f", 0.2319, 0.5149, 0.6702]], "relaxed_in": "r²SCAN", "before_relaxation": {"source": "a guess, made by putting other elements into another crystal's structure, and relaxing or resizing it with learned potentials", "space_group": "P2_1/m", "cell": {"a": 6.812, "b": 8.808, "c": 7.864, "beta": 91.26}, "sites": [["Na", "2a", 0, 0, 0], ["Na", "2e", 0.0225, 0.25, 0.473], ["Na", "2e", 0.331, 0.25, 0.8369], ["Na", "4f", 0.3438, 0.5167, 0.3347], ["Tl", "2e", 0.6361, 0.25, 0.1743], ["S", "2e", 0.2584, 0.25, 0.1743], ["S", "2e", 0.761, 0.25, 0.8722], ["S", "4f", 0.2325, 0.5143, 0.6682]]}}, "notes_on_the_results": {"notes": ["Through its 6 S, Na1 shares edges with 10 Na and 2 Tl, and corners with 10 Na (Na–S–Na 122 to 165°) and 2 Tl. Through its 6 S, Na2 shares edges with 11 Na and 1 Tl, and corners with 8 Na (Na–S–Na 112 to 159°) and 4 Tl. Through their 4 S, Na3 and Na4 each share edges with 5 Na and 1 Tl, and corners with 10 Na (Na–S–Na 100 to 165°) and 2 Tl. Through its 4 S, Tl shares edges with 6 Na, and corners with 12 Na.", "The relaxed crystal is itself among the listed phases, one built by analogy with a form of Na₅InS₄.", "No moments survive from a start with parallel spins.", "The band gap is direct, at Γ."]}, "run_times": {"relaxation_and_ground_state": ["The learned potential PET-MAD, first guess at the structure, which DFT may not use (20 atoms): 10 s on 4 vCPUs (AMD EPYC).", "r²SCAN single point, 2 runs (20 atoms): 17 s (16 k-points) and 38 s (24 k-points, spin-polarised) on 4 vCPUs (Intel Xeon).", "r²SCAN single point (20 atoms, 90 k-points): 14 s on 16 vCPUs (Intel Xeon).", "r²SCAN relaxation (20 atoms, 24 k-points, 5 steps): 7 s on 16 vCPUs (AMD EPYC).", "r²SCAN single point with band energies (20 atoms, 24 k-points, bands at 64 k-points): 11 s on 16 vCPUs (AMD EPYC).", "r²SCAN single point with band energies (20 atoms, 24 k-points, bands at 5 k-points): 25 s on 4 vCPUs (Intel Xeon).", "r²SCAN+SOC single point with band energies (20 atoms, 16 k-points, bands at 12 k-points): 10 s on 16 vCPUs (AMD EPYC).", "Together these used 17 vCPU-minutes."]}}